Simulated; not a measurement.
{"formula": "SrBi2Ta2O9", "space_group": "Cmc2_1", "property": "elastic stiffness", "method": {"name": "r²SCAN, from the stresses under strains of about 1% with the atoms relaxed, at 0 K", "program": "dft", "known_error": "In our tests of r²SCAN on semiconductors and insulators without moments, the bulk modulus was typically 6% from the measured one (167 crystals), and the shear modulus 4%, mostly too high (57)."}, "notes": ["The constants are the independent ones, in Voigt's notation, with x along a and y in the plane of a and b.", "The first three moduli are a polycrystal's, as Hill's means of Reuss's and Voigt's bounds, and they give the sound speeds and the Debye temperature. The hydrostatic bulk modulus is a single crystal's, in the limit of zero pressure. The minimum conductivity is Cahill's estimate of what vibrations alone would carry in the same solid fully disordered, at high temperature, and isn't the crystal's.", "An elastically stable crystal can still have unstable vibrations.", "The values leave out spin–orbit coupling."], "values": {"bulk_modulus_GPa": 86.9, "shear_modulus_GPa": 68.9, "young_modulus_GPa": 163, "poisson_ratio": 0.19, "elastically_stable": true, "elastic_constants_GPa": {"C11": 125, "C12": 47.1, "C13": 26.0, "C22": 232, "C23": 54.6, "C33": 207, "C44": 83.4, "C55": 60.2, "C66": 62.8}, "density_g_per_cm3": 8.66, "hydrostatic_bulk_modulus_GPa": 82.6, "bulk_modulus_bounds_GPa": [82.6, 91.1], "shear_modulus_bounds_GPa": [67.4, 70.4], "universal_anisotropy_index": 0.32, "bulk_over_shear_modulus": 1.26, "young_moduli_along_x_y_z_GPa": [114, 205, 192], "linear_compressibilities_along_x_y_z_per_TPa": [6.48, 2.18, 3.44], "longitudinal_sound_speed_km_per_s": 4.54, "transverse_sound_speed_km_per_s": 2.82, "mean_sound_speed_km_per_s": 3.11, "debye_temperature_K": 385, "minimum_lattice_thermal_conductivity_W_per_m_K": 0.98}, "measured": ["Measured: density 8.785 g/cm³ (orthorhombic layered perovskite, theoretical density from lattice constants)."], "structure": {"cell": {"a": 25.135, "b": 5.552, "c": 5.558}, "sites": [["Sr", "4a", 0, 0.2479, 0], ["Bi", "8b", 0.1999, 0.2819, 0.0868], ["Ta", "8b", 0.0833, 0.2521, 0.497], ["O", "4a", 0, 0.2068, 0.4828], ["O", "8b", 0.0675, 0.491, 0.7453], ["O", "8b", 0.0836, 0.0133, 0.2252], ["O", "8b", 0.1567, 0.3169, 0.4772], ["O", "8b", 0.2502, 0.0203, 0.2955]], "relaxed_in": "r²SCAN", "starting_structure": "a measured one from the Crystallography Open Database"}, "ground_state": {"method": "r²SCAN", "program": "dft", "energy_above_hull_meV_per_atom": 0, "magnetic_order": "none"}, "notes_on_the_results": {"notes": ["The remaining notes are on the crystal's structure and ground state.", "Without spin–orbit coupling, a wide gap in r²SCAN of an oxide of Bi is typically within about 10% of the measured edge of absorption."]}, "run_times": {"this_property": ["r²SCAN relaxation in a fixed cell for the elastic constants, 7 runs (28 atoms, 60 k-points): from 57 s (3 steps) to 5.5 min (13 steps) on 16 vCPUs, summing to 27 min."]}}